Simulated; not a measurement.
{"formula": "RhIr2", "space_group": "P4/mmm", "property": "optical response and colour of a metal", "method": {"name": "r²SCAN", "program": "dft", "known_error": "In our tests on 21 metals, its reflectance near 633 nm missed the measured one by 4 percentage points in the median, but by 19 to 28 in copper, TiN and AuAl₂, and in an earlier test by 38 in VN."}, "notes": ["The spectrum is that of independent particles, without local fields or spin–orbit coupling. The free electrons' damping isn't calculated, but taken as 0.1 eV. The transitions between bands are smeared by 0.1 eV, and their lifetimes, which would smooth peaks and dips, are left out.", "A reflectance is a flat surface's at normal incidence, and the colour is that of its mirror reflection in daylight. They and ε are means over polarisations. The film is free-standing and has that mean ε, and the sunlight is AM1.5G. The sphere is far smaller than the wavelength, and a value for a range is a mean over photon energy.", "The lowest plasmon is taken as the first energy at which ε₁ rises through zero with an ε₂ under 2, or under 5 if that zero is sharp."], "caution": "The crystal's structure or ground state is in some doubt; see the notes after the results.", "structure": {"cell": {"a": 2.707, "c": 11.491}, "sites": [["Rh", "2g", 0, 0, 0.3344], ["Ir", "1a", 0, 0, 0], ["Ir", "1d", 0.5, 0.5, 0.5], ["Ir", "2h", 0.5, 0.5, 0.1663]], "relaxed_in": "r²SCAN", "starting_structure": "a calculated one from the Alexandria database"}, "values": {"unscreened_plasma_energy_of_free_electrons_eV": 9.42, "least_unscreened_plasma_energy_over_polarisations_eV": 8.87, "polarisation_of_plasmon_and_onset": "none, as they are those of the mean ε", "lowest_plasmon_eV": null, "interband_onset_eV": null, "reflectance_percent": {"450 nm": 77, "550 nm": 77, "633 nm": 77, "650 nm": 77}, "permittivity_at_633_nm": {"ε1": -28, "ε2": 40}, "interband_ε2": {"0.5 eV": 109, "0.75 eV": 70, "1 eV": 50, "1.25 eV": 42, "1.5 eV": 41, "2 eV": 38, "3 eV": 16, "5 eV": 4.4}, "plasmonic_quality_−ε1/ε2_at_633_nm": 0.71, "colour_CIELAB": {"L*": 91, "a*": 0, "b*": 0, "C*": 1}, "sunlight_absorbed_by_an_opaque_piece_percent": 19, "daylight_through_a_10_nm_film_percent": 8, "width_of_hyperbolic_range_eV": 0.0, "absorption_of_a_small_sphere_in_water_um2_per_um3": {"400 to 700 nm": 6.5, "700 to 1350 nm": 1.8}, "mean_interband_ε2_from_800_to_2500_nm": 58}, "ground_state": {"method": "r²SCAN", "program": "dft", "energy_above_hull_meV_per_atom": 13, "magnetic_order": "none"}, "notes_on_the_results": {"notes": ["The free electrons' plasma energy is 9.42 eV (9.7 across c and 8.9 along c). The mean ε₁ first rises through zero at 8.77 eV, but with an ε₂ of 2.8 that is too damped to count as a plasmon. With such a loss a zero counts only if its width is under a fifth of its energy, and this one's width is 3.49 eV. The mean ε has no plasmon up to 24 eV.", "The mean ε₂ of the transitions between bands is already over 1 at 0.3 eV, the lowest energy that is looked at, so no onset is given.", "The absorption of a small sphere of it in water has no strong, clear peak between 0.5 and 5 eV, but rises to 49 μm² per μm³ by 5 eV. The sphere's plasmon needs ε₁ near −3.5 and a small ε₂.", "The remaining notes are on the crystal's structure and ground state.", "The crystal lies 13 meV per atom above another structure of this formula, one from Alexandria in space group Immm."]}, "run_times": {"this_property": ["r²SCAN single point with independent-particle optics (6 atoms, 676 k-points, 338-point k-mesh for the optics, 112 bands, k·p interpolation between the k-points): 76 s on 4 vCPUs (AMD EPYC)."]}}